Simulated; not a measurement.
{"formula": "BaPt2P3", "space_group": "P2_1/c", "property": "self-trapping of a carrier as a small polaron", "of": {"carrier": "electron"}, "method": {"name": "r²SCAN supercell at one k-point, searched from several distortions in PBEsol, with the carrier's self-interaction avoided by taking its energy from an orbital of the distorted, neutral cell and its forces from a run with a twentieth of it", "program": "VASP 6.6.1, with our DFT code for the permittivities", "known_error": "In 34 cases in oxides and halides, of which only three were free holes, it agreed with measurement on whether a carrier traps itself."}, "notes": ["A starting distortion around a single atom was calculated for Pt and Ba, and for no other element. A lower state may have been missed, since the starting structures covered two of the three sites of Pt.", "Only a few of the crystal's bonds and sites were distorted, so a trap elsewhere isn't ruled out.", "The values leave out spin–orbit coupling."], "caution": "The crystal's structure or ground state is in some doubt; see the notes after the results.", "values": {"trapping_energy_eV": 0.0}, "structure": {"cell": {"a": 8.365, "b": 5.802, "c": 11.7, "beta": 106.78}, "sites": [["Ba", "4e", 0.2403, 0.0861, 0.3521], ["Pt", "2a", 0, 0, 0], ["Pt", "2b", 0.5, 0, 0], ["Pt", "4e", 0.3384, 0.5161, 0.1613], ["P", "4e", 0.0693, 0.1207, 0.5699], ["P", "4e", 0.2757, 0.6158, 0.5829], ["P", "4e", 0.4551, 0.1522, 0.1746]], "relaxed_in": "r²SCAN", "starting_structure": "a calculated one from the Materials Project"}, "ground_state": {"method": "r²SCAN", "program": "our DFT code", "energy_above_hull_meV_per_atom": 0, "magnetic_order": "none"}, "notes_on_the_results": {"notes": ["The supercell has 48 atoms, and its images lie 10.2 Å apart. In that cell, at one mean-value k-point, away from Γ, VASP relaxed four starting distortions with PBEsol, in which none bound the electron, and then the likeliest of them with r²SCAN. In r²SCAN, at that k-point, the undistorted cell's lowest empty orbital is 58% on Pt, 29% on P and 13% on Ba, counting only what lies within spheres about the atoms, which would miss much of it if it is s-like.", "No self-trapped electron was found. From the likeliest starting structure it spread too far to count as localised in both functionals, even when the forces that it exerts on the atoms were artificially increased. So the trapping energy is given as 0. A large polaron, wider than the cell, isn't ruled out.", "The remaining notes are on the crystal's structure and ground state.", "In r²SCAN, a gap as narrow as this crystal's is often half the real one, or less."]}, "run_times": {"this_property": ["Our DFT code, r²SCAN single point (24 atoms, 18 k-points): 16 s on 4 vCPUs (AMD EPYC).", "Our DFT code, r²SCAN DFPT Γ-point phonons, permittivity and Born charges with their ground state (24 atoms, 80 k-points, further k-points of its own for the field's response): 12 min on 16 vCPUs (AMD EPYC)."]}}